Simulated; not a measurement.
{"formula": "Cs4PrAc3O8", "space_group": "R-3m", "property": "relaxed structure and formation energy", "method": {"name": "r²SCAN", "program": "our DFT code", "known_error": "On compounds of trivalent lanthanides with 4f in the core in our tests, it missed measured volumes by 1.5% and five formation enthalpies by 0.1 eV per atom on average."}, "notes": ["A learned potential took the relaxation's first steps, and DFT finished it. No distortion of lower symmetry was looked for, except any that an order of spins or orbitals brings, so the crystal may be unstable against one.", "The values with spin–orbit coupling rest on a further run, with no atom moved. All the others leave it out. In our tests on six compounds, our DFT code and VASP differed by 0.01 eV per atom on average in the coupling's effect on the formation energy.", "The hull is built from a list of measured and predicted phases of these elements, in the same method. Most of those were relaxed by a learned potential and then loosely by DFT, which in a few left the potential's cell as it was.", "A label such as Cs1 counts that element's sites, in the structure's order.", "The formation energy is relative to bcc Cs, double hcp Pr, fcc Ac and O₂ molecules.", "Our list of phases has no other structure of this formula, so none was compared.", "Pr is calculated as trivalent, with its 4f electrons held in the core, so their moment and levels are left out. Its PAW file is pslibrary's, regenerated with an added f projector that was set by agreement with VASP.", "Holding 4f in the core leaves false steps in formation energy from one lanthanide to the next. In our tests against measurement, and relative to La₂O₃, the sesquioxides in plain r²SCAN are bound too weakly by 0.4 eV for each Pr, 0.25 for Nd and 0.1 for Sm, and too strongly by up to 0.1 for Tb to Er and 0.2 for Tm. Gd's and Lu's, with 4f in the valence, are 0.15 and 0.2 too weak on that scale. The steps are smaller in alloys. The energy above the hull mostly cancels these steps. A frozen 4f shell overstates the lanthanides' contraction. In our r²SCAN tests against measured cells, insulators' volumes were typically 2% too large with Pr or Nd and 1 to 2% too small with Dy to Tm, against 0.5% too large with Y, La or Lu. Pr's filled 4f level can really lie above the anions' bands, and narrow the gap greatly. Pr₂O₃'s measured optical gap is 3.9 eV (quoted by Boust et al., arXiv:2110.00400), while in our test HSE06 gave 5.3 with Pr's 4f shell frozen.", "Actinium has no stable isotope, so this crystal is radioactive.", "The gap in r²SCAN is usually too narrow, unless a real 4f level lies inside it.", "With spin–orbit coupling a gap in r²SCAN is usually too narrow, so it needn't be nearer the real one than the gap without.", "Its values with spin–orbit coupling are our DFT code's without it, plus the changes that VASP finds in r²SCAN, since our DFT code can't add it with our PAW files that hold 4f electrons in the core."], "caution": "Some of these results are doubtful; see the notes after them.", "values": {"formation_energy_eV_per_atom": -2.721, "energy_above_hull_meV_per_atom": 8, "band_gap_eV": 2.77, "density_g_per_cm3": 6.88, "volume_Å3_per_atom": 22.35, "magnetic_order_without_4f_moments": "none", "formation_energy_with_spin_orbit_eV_per_atom": -2.707, "band_gap_with_spin_orbit_eV": 2.5, "dimensions_of_bonding": 3, "is_polar": false, "nearest_neighbours_Å": {"Pr–O": 2.48, "Ac–O": 2.54, "Cs–O": 3.16}, "neighbours": {"Cs1": "6 O at 3.22 Å [CsO₆ octahedron, angles 76 to 104°]", "Cs2": "6 O (4 at 3.16 and 2 at 3.17 Å)", "Pr": "6 O at 2.48 Å [PrO₆ octahedron, angles 82 to 98°]", "Ac": "6 O (2 at 2.54 and 4 at 2.56 Å) [AcO₆ octahedron, angles 79 to 101°]", "O1": "3 Ac at 2.54 Å and 3 Cs at 3.17 Å", "O2": "1 Pr at 2.48 Å, 2 Ac at 2.56 Å and 3 Cs (2 at 3.16 and 1 at 3.22 Å)"}, "shortest_distances_of_other_pairs_Å": {"Cs–Cs": 3.86, "Pr–Ac": 3.86, "Ac–Ac": 3.86}, "lowest_mixture_of_other_formulas": [{"formula": "CsAcO2", "space_group": "P6_3/mmc", "share_of_atoms": 0.75, "formation_energy_eV_per_atom": -2.734, "structure_is_by_analogy": true}, {"formula": "CsPrO2", "space_group": "P6_3/mmc", "share_of_atoms": 0.25, "formation_energy_eV_per_atom": -2.712, "structure_is_by_analogy": true}], "energy_above_that_mixture_meV_per_atom": 8}, "structure": {"cell": {"a": 7.711, "c": 20.838}, "sites": [["Cs", "3a", 0, 0, 0], ["Cs", "9e", 0.5, 0, 0], ["Pr", "3b", 0, 0, 0.5], ["Ac", "9d", 0.5, 0, 0.5], ["O", "6c", 0, 0, 0.2251], ["O", "18h", 0.1624, 0.8376, 0.558]], "relaxed_in": "r²SCAN", "before_relaxation": {"source": "a calculated one from the Alexandria database", "space_group": "R-3m", "cell": {"a": 7.744, "c": 21}, "sites": [["Cs", "3a", 0, 0, 0], ["Cs", "9e", 0.5, 0, 0], ["Pr", "3b", 0, 0, 0.5], ["Ac", "9d", 0.5, 0, 0.5], ["O", "6c", 0, 0, 0.2248], ["O", "18h", 0.1626, 0.8374, 0.5575]]}}, "notes_on_the_results": {"notes": ["Through its 6 O, Pr shares edges with 6 Ac. Through its 6 O, Ac shares edges with 2 Pr and 4 Ac. That count leaves out Cs.", "No moments survive from a start with parallel spins.", "Whether the band gap is direct is left open, since the calculated cell is nearly 4 copies of a smaller one, whose bands it folds together.", "In VASP's r²SCAN, the gap with spin–orbit coupling is 2.50 eV, against 2.78 eV without it. Its band edges weren't searched for again with spin–orbit coupling, so its gap with that may be too wide."]}, "run_times": {"relaxation_and_ground_state": ["The learned potential PET-OMat, first guess at the structure, which DFT may not use (16 atoms): 6 s on 4 vCPUs (AMD EPYC).", "Our DFT code, r²SCAN single point, 2 runs (16 atoms): 29 s (5×5×5 k-mesh) and 50 s (3×3×3 k-mesh, spin-polarised) on 4 vCPUs (Intel Xeon).", "Our DFT code, r²SCAN relaxation (16 atoms, 3×3×3 k-mesh, 6 steps): 94 s on 4 vCPUs (Intel Xeon).", "Our DFT code, r²SCAN single point with band energies (16 atoms, 3×3×3 k-mesh, bands at 38 k-points): 10 s on 16 vCPUs (Intel Xeon).", "Our DFT code, r²SCAN single point with band energies (16 atoms, 3×3×3 k-mesh, bands at 3 k-points): 17 s on 4 vCPUs (Intel Xeon)."]}}